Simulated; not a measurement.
{"formula": "InF", "space_group": "P4/nmm", "property": "one free layer's structure and bands, and the energy to peel it off the crystal", "method": {"name": "r²SCAN+rVV10, with HSE06 for the gap that is marked so", "program": "dft", "known_error": "In our tests its exfoliation energies lay within the wide scatter of measurements for three crystals and 35% under the one measurement for a fourth, the gaps of 11 monolayers were on average a fifth narrower than tunnelling spectra give on a substrate (which itself narrows them), and the ionisation energies of three dichalcogenides were within 0.15 eV of the usual values on a substrate, so that with the narrow gaps their affinities came out 0.4 to 0.6 eV too large, while wide-gap BN's ionisation energy was 1.5 eV too small. Those tests were all without HSE06."}, "notes": ["The layer's values leave out spin–orbit coupling.", "The layer was relaxed with about 14 Å of vacuum between its images, keeping its symmetry, and wasn't tested for distortions or unstable vibrations. Its cell is converged to about 0.3% by its stress, with any steps made between relaxations in fixed cells.", "The space group and the ground state are the bulk crystal's, as are the sizes of the errors in the later notes, though their warnings about the method hold for the layer too."], "caution": "Some of these results are doubtful; see the notes after them.", "values": {"exfoliation_energy_meV_per_Å2": 28.9, "exfoliation_energy_meV_per_atom": 109, "layer_band_gap_eV": 2.48, "layer_gap_is_direct": false, "layer_least_direct_gap_eV": 3.22, "layer_valence_top_at": "M", "layer_conduction_bottom_at": "X", "layer_band_gap_hse06_eV": 2.86, "layer_ionisation_energy_eV": 5.41, "layer_electron_affinity_eV": 2.93, "layer_magnetic_order": "none", "layer_thickness_between_outermost_nuclei_Å": 2.93, "layer_strain_when_freed_percent": -1.1, "layer_spacing_in_the_crystal_Å": 4.87, "shortest_contact_between_layers_Å": 3.41}, "structure": {"free_layer": {"layer_group_in_its_standard_setting": "p4/nmm", "cell": {"a": 3.845, "b": 3.845, "gamma": 90.0}, "columns": ["element", "x", "y", "height_Å"], "atoms": [["In", 0.5, 0.5, -1.464], ["In", 0.0, 0.0, 1.464], ["F", 0.0, 0.5, 0.0], ["F", 0.5, 0.0, 0.0]], "relaxed_in": "r²SCAN+rVV10"}, "bulk_crystal": {"origin_choice": 2, "cell": {"a": 3.889, "c": 4.873}, "sites": [["In", "2c", 0.25, 0.25, 0.2938], ["F", "2a", 0.75, 0.25, 0]], "relaxed_in": "r²SCAN+rVV10", "starting_structure": "a calculated one from the Alexandria database"}}, "ground_state": {"method": "r²SCAN+rVV10", "program": "dft", "energy_above_hull_meV_per_atom": 23, "magnetic_order": "none"}, "notes_on_the_results": {"notes": ["Where the edges lie is less sure than the gap, since other valleys may come close.", "In HSE06, by the DFT code, at the same positions and without spin–orbit coupling, the layer's gap is 2.86 eV, indirect by 0.75 eV. The crystal's gap in HSE06 is zero.", "The shortest contact between the crystal's layers is In–In, which may be partly a chemical bond, unlike those in the van der Waals crystals of our tests."]}, "run_times": {"this_property": ["r²SCAN+rVV10 single point, 3 runs (4 atoms): from 6 s (36 k-points, cell with vacuum) to 12 s (14×14×14 k-mesh) on 4 vCPUs (AMD EPYC), summing to 27 s.", "r²SCAN+rVV10 single point (4 atoms, 14×14×14 k-mesh): 13 s on 16 vCPUs (AMD EPYC).", "r²SCAN+rVV10 relaxation in a fixed cell, 3 runs (4 atoms, 196 k-points, cell with vacuum, 3 steps): 11 to 13 s each on 4 vCPUs (AMD EPYC), summing to 35 s.", "r²SCAN+rVV10 single point with band energies, 6 runs (4 atoms, 36 k-points, cell with vacuum): from 6 s (bands at 13 k-points) to 9 s (bands at 40 k-points) on 4 vCPUs (AMD EPYC), summing to 43 s.", "HSE06 single point with band energies (4 atoms, 36 k-points, bands at 2 k-points): 12 s on 16 vCPUs (AMD EPYC).", "HSE06 single point (4 atoms, 216 k-points): 14 s on 16 vCPUs (AMD EPYC).", "Together these used 17 vCPU-minutes."]}}